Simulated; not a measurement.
{"material": "amorphous SiO₂/largely crystalline HfO₂ with an oxide layer of 75% Rb and 25% Ti", "family": "dipole layers between amorphous silica and largely crystalline hafnia", "design": {"dopant": "Ti", "codopant": "Rb", "share": 75}, "added_cations_1e14_per_cm2": {"Rb": 5.44, "Ti": 1.81}, "method": "Learned potentials made this structure. NEP89 quenched the two films, and PET-MAD relaxed them, and then, with every mass set to 25 u, melted the middle of the stack at 5000 K, held it at 3200 K for 4.5 ps, cooled it to 1400 K in 9 ps and then to 100 K, and relaxed it. r²SCAN at 500 eV (PAW, Γ point, dipole correction) then relaxed it for up to 12 steps, towards 0.12 eV/Å. Atoms tagged 0 stayed where the potentials put them, and those tagged 2 moved as one body. The undoped stacks' and crystalline oxides' values were calculated beforehand in the DFT code, with the same PAW files. A threshold shift is the vacuum step of a blank, which is the same stack with a layer of HfO₂, less this stack's.", "check_against_measurements": "This method missed its check: for six elements, differences between mean shifts were 0.32 V off, where 0.25 was allowed and predicting no change gives 0.44. That supports a large change's direction, and not its size. The other quantities are unchecked. No measured shift was compared for Rb. Measured with Ti alone, in other stacks: about +0.25 V for 1 nm of its oxide (Maeng et al., Applied Physics Letters 96, 082905, 2010).", "limits": "There is no silicon channel, gate metal or fixed charge, and the layer was put at the interface by hand. The potentials have no explicit long-range electrostatics. PET-MAD's energies favour large dipoles more than r²SCAN's do, so it probably exaggerates differences between layers. The slab's free faces can set its gap. The melt's height is fixed by an assumed volume for each oxide, which the added thickness mostly repeats.", "note": "This is one small glass. Its step scatters from glass to glass by 0.6 to 1.2 V, depending on the layer, so only the mean of many is a prediction. A state's shares are as the DFT code divides it among the atoms, and another division would give other shares.", "zero_of_the_shifts": "The blank only adds HfO₂ to HfO₂, which should shift nothing, yet its vacuum step lies 0.26 ± 0.05 V from that of the stack with no layer, for an unknown cause. So the zero of these shifts is unsure by about that much, and those from the blank were mostly more negative than the measured ones.", "threshold_shift_of_all_cells_V": {"mean": -1.564, "standard_error": 0.106, "cells": 126, "mean_from_the_stack_with_no_layer": -1.302}, "r2SCAN": {"vacuum_step_hafnia_less_silica_eV": 0.42, "slab_gap_eV": 3.857, "highest_filled_state_shares": {"O": 0.95, "Si": 0.0, "Hf": 0.05, "Rb": 0.0, "Ti": 0.0}, "lowest_empty_state_shares": {"O": 0.69, "Si": 0.27, "Hf": 0.01, "Rb": 0.03, "Ti": 0.0}, "threshold_shift_V": -1.696, "largest_force_left_eV_per_angstrom": 0.114, "dopants": {"Rb": {"effective_coordination_number": 6.04, "oxygen_bond_angstrom": 2.908, "share_of_its_oxygens_on_Si": 0.59, "share_of_its_oxygens_on_Hf": 0.38}, "Ti": {"effective_coordination_number": 3.85, "oxygen_bond_angstrom": 1.809, "share_of_its_oxygens_on_Si": 0.12, "share_of_its_oxygens_on_Hf": 0.75}}, "Si_O_Si_bridges": 46, "oxygens_on_one_Si": 4, "O_O_bonds": 0}, "structure_from_the_learned_potentials": {"cell_angstrom": [10.5, 10.5, 29.0], "elements": "O O O O O O Si O Si Si Si O O O O O Si Si Si O O O O O O Si Si Si O O O Si O O O O Si O O O O Si O O O O Si Si O O Si Si O O Si O O O O O Si Si Si Si O O O Si O O O Si O O Hf O O Hf Hf Hf O O O Hf O O O O Hf O O O Hf O O Hf O O O O Hf O Hf O O Hf O O O O O O Hf Hf Hf O Hf Hf O O O Hf Hf O Hf O O O Hf O Hf O O O O O O O O Hf Hf O O Hf Rb Rb O O Rb O Ti Ti O Rb Rb O Rb O O", "tags": "010001100100101110101101100111011110100001101111011100001100000110101010222211121121122122122121222111221222211122111111122211121211212121222211111111111111111", "positions_angstrom": [[2.609, 7.785, 8.101], [8.25, 2.885, 10.365], [5.663, 5.964, 8.318], [4.306, 8.141, 6.153], [8.296, 1.01, 5.99], [7.887, 7.468, 12.434], [8.878, 1.755, 11.396], [8.242, 5.737, 7.313], [5.286, 4.387, 8.252], [9.358, 3.947, 10.974], [10.488, 8.053, 6.267], [6.395, 3.799, 7.242], [2.538, 2.205, 11.806], [2.153, 3.563, 5.533], [5.31, 3.974, 9.797], [1.133, 9.678, 9.392], [2.684, 3.78, 11.458], [8.825, 5.439, 5.827], [1.296, 8.121, 8.938], [3.838, 4.085, 7.59], [4.15, 1.0, 9.853], [3.87, 6.234, 10.668], [0.274, 1.742, 5.823], [5.065, 1.291, 12.22], [6.278, 9.631, 13.145], [6.728, 1.001, 6.32], [0.624, 3.317, 6.067], [2.05, 9.173, 12.997], [7.636, 6.817, 9.696], [9.876, 0.763, 10.596], [6.477, 1.127, 7.948], [5.501, 0.367, 9.116], [1.841, 5.118, 11.988], [6.431, 10.434, 10.398], [4.168, 4.101, 12.054], [6.797, 8.0, 7.337], [1.169, 3.412, 9.093], [1.538, 8.068, 5.749], [9.853, 0.628, 8.017], [2.889, 5.972, 6.078], [6.051, 10.086, 5.896], [2.42, 6.571, 11.357], [1.332, 1.808, 9.208], [4.785, 4.361, 5.173], [2.935, 10.162, 11.977], [2.52, 3.924, 9.832], [3.655, 1.014, 11.452], [0.323, 0.579, 9.293], [9.567, 6.902, 5.529], [0.045, 4.172, 9.95], [6.336, 0.237, 12.072], [7.618, 6.408, 11.333], [9.976, 4.324, 5.497], [4.895, 9.647, 8.217], [7.15, 6.618, 8.13], [6.222, 2.207, 5.336], [2.588, 7.614, 12.569], [1.349, 7.178, 10.265], [7.487, 4.775, 5.064], [0.604, 3.731, 7.621], [3.409, 4.463, 6.056], [5.507, 8.925, 6.899], [6.265, 3.812, 5.622], [4.947, 5.029, 10.986], [2.516, 9.341, 14.565], [0.049, 7.833, 7.919], [9.814, 2.885, 12.169], [2.859, 7.511, 6.517], [8.858, 5.345, 11.481], [9.984, 9.557, 5.918], [7.806, 1.021, 12.303], [9.77, 0.587, 6.41], [8.852, 3.602, 21.922], [1.859, 8.853, 21.929], [7.102, 10.266, 22.408], [3.602, 1.207, 23.936], [0.064, 4.731, 20.189], [3.734, 0.78, 18.5], [1.823, 3.225, 19.805], [5.354, 2.354, 23.51], [7.04, 7.502, 19.98], [5.498, 1.938, 18.201], [3.607, 8.898, 23.887], [10.446, 0.734, 18.478], [3.665, 2.237, 19.97], [1.855, 6.131, 22.12], [7.105, 6.457, 23.932], [0.174, 7.481, 19.995], [7.104, 5.016, 22.406], [1.854, 3.603, 21.925], [8.705, 3.589, 15.283], [5.357, 3.6, 21.923], [3.603, 10.266, 22.411], [8.856, 6.999, 18.374], [8.854, 8.851, 21.926], [6.961, 6.034, 18.482], [0.105, 6.457, 23.934], [5.352, 0.879, 22.122], [7.104, 1.208, 23.932], [5.239, 4.659, 18.265], [0.191, 5.975, 18.494], [3.62, 4.728, 20.322], [8.853, 2.354, 23.507], [3.605, 3.649, 23.881], [3.588, 7.434, 20.151], [1.856, 7.602, 23.512], [1.854, 0.881, 22.121], [0.103, 1.209, 23.934], [3.606, 6.455, 23.932], [1.798, 1.691, 18.415], [10.421, 5.709, 16.435], [5.441, 9.95, 18.301], [0.104, 10.268, 22.41], [3.604, 5.016, 22.406], [8.864, 8.483, 19.778], [8.739, 9.854, 18.294], [5.386, 3.344, 19.789], [3.587, 5.94, 18.734], [7.082, 4.757, 20.202], [3.588, 10.013, 20.225], [1.943, 4.549, 18.298], [5.355, 7.603, 23.508], [1.854, 2.354, 23.51], [0.103, 8.899, 23.885], [5.314, 8.586, 19.79], [3.361, 0.941, 16.4], [7.112, 2.186, 20.145], [8.854, 0.878, 22.119], [1.91, 8.568, 19.757], [5.352, 8.851, 21.923], [7.104, 0.694, 18.745], [7.091, 9.984, 20.329], [5.355, 6.128, 22.117], [0.219, 9.988, 20.093], [7.101, 8.9, 23.882], [0.01, 2.2, 20.015], [7.104, 3.65, 23.884], [2.352, 9.609, 17.984], [0.101, 3.65, 23.881], [0.104, 5.018, 22.407], [8.855, 7.603, 23.511], [8.855, 6.13, 22.12], [8.742, 4.493, 18.181], [8.824, 3.314, 19.812], [9.219, 8.81, 10.752], [8.831, 9.956, 14.554], [0.486, 9.229, 12.855], [6.246, 5.611, 11.668], [5.571, 7.443, 14.293], [1.921, 7.068, 18.251], [2.143, 10.18, 16.206], [8.748, 4.924, 16.34], [8.767, 1.857, 18.214], [1.039, 3.075, 15.68], [5.859, 3.05, 15.585], [5.214, 7.162, 18.24], [10.31, 6.555, 13.7], [0.469, 0.338, 16.438], [7.167, 5.863, 16.419]]}, "structure_after_r2SCAN": {"cell_angstrom": [10.5, 10.5, 29.0], "elements": "O O O O O O Si O Si Si Si O O O O O Si Si Si O O O O O O Si Si Si O O O Si O O O O Si O O O O Si O O O O Si Si O O Si Si O O Si O O O O O Si Si Si Si O O O Si O O O Si O O Hf O O Hf Hf Hf O O O Hf O O O O Hf O O O Hf O O Hf O O O O Hf O Hf O O Hf O O O O O O Hf Hf Hf O Hf Hf O O O Hf Hf O Hf O O O Hf O Hf O O O O O O O O Hf Hf O O Hf Rb Rb O O Rb O Ti Ti O Rb Rb O Rb O O", "tags": "010001100100101110101101100111011110100001101111011100001100000110101010222211121121122122122121222111221222211122111111122211121211212121222211111111111111111", "positions_angstrom": [[2.609, 7.785, 8.101], [8.13, 2.812, 10.535], [5.663, 5.964, 8.318], [4.306, 8.141, 6.153], [8.296, 1.01, 5.99], [8.076, 7.654, 12.191], [8.845, 1.66, 11.495], [8.242, 5.737, 7.313], [5.286, 4.387, 8.252], [9.272, 3.862, 11.081], [10.488, 8.053, 6.267], [6.395, 3.799, 7.242], [2.565, 2.278, 11.76], [2.153, 3.563, 5.533], [5.342, 4.005, 9.803], [1.14, 9.683, 9.332], [2.704, 3.849, 11.416], [8.825, 5.439, 5.827], [1.287, 8.121, 8.934], [3.838, 4.085, 7.59], [4.169, 1.153, 9.744], [3.872, 6.236, 10.578], [0.274, 1.742, 5.823], [5.063, 1.329, 12.147], [5.986, 9.525, 13.032], [6.728, 1.001, 6.32], [0.624, 3.317, 6.067], [1.883, 9.263, 12.552], [7.691, 6.734, 9.65], [9.888, 0.833, 10.574], [6.477, 1.127, 7.948], [5.473, 0.4, 9.083], [1.865, 5.166, 11.967], [6.347, 10.407, 10.363], [4.188, 4.169, 12.025], [6.797, 8.0, 7.337], [1.118, 3.392, 9.11], [1.538, 8.068, 5.749], [9.853, 0.628, 8.017], [2.889, 5.972, 6.078], [6.051, 10.086, 5.896], [2.428, 6.584, 11.255], [1.377, 1.795, 9.168], [4.785, 4.361, 5.173], [2.931, 10.228, 11.7], [2.46, 3.986, 9.802], [3.666, 1.104, 11.336], [0.341, 0.589, 9.303], [9.567, 6.902, 5.529], [-0.06, 4.008, 10.001], [6.254, 0.168, 12.036], [7.683, 6.449, 11.312], [9.976, 4.324, 5.497], [4.895, 9.647, 8.217], [7.15, 6.618, 8.13], [6.222, 2.207, 5.336], [2.582, 7.719, 12.369], [1.313, 7.089, 10.174], [7.487, 4.775, 5.064], [0.604, 3.731, 7.621], [3.409, 4.463, 6.056], [5.507, 8.925, 6.899], [6.265, 3.812, 5.622], [4.994, 5.1, 10.972], [2.058, 9.456, 14.161], [0.049, 7.833, 7.919], [9.762, 2.807, 12.272], [2.859, 7.511, 6.517], [8.822, 5.294, 11.54], [9.984, 9.557, 5.918], [7.788, 0.789, 12.301], [9.77, 0.587, 6.41], [8.134, 3.87, 21.166], [1.141, 9.121, 21.173], [6.384, 10.535, 21.651], [2.884, 1.475, 23.18], [-0.679, 5.004, 19.411], [3.045, 1.09, 17.786], [1.097, 3.503, 19.061], [4.636, 2.622, 22.754], [6.327, 7.776, 19.214], [4.788, 2.236, 17.465], [2.89, 9.166, 23.131], [9.707, 1.031, 17.759], [2.95, 2.528, 19.234], [1.137, 6.399, 21.363], [6.387, 6.726, 23.175], [-0.536, 7.751, 19.258], [6.386, 5.285, 21.65], [1.137, 3.872, 21.169], [7.9, 3.921, 14.489], [4.639, 3.868, 21.167], [2.885, 10.534, 21.655], [8.161, 7.322, 17.596], [8.136, 9.119, 21.169], [6.253, 6.316, 17.749], [-0.612, 6.726, 23.178], [4.635, 1.148, 21.366], [6.386, 1.476, 23.176], [4.525, 4.964, 17.521], [-0.515, 6.268, 17.76], [2.898, 5.001, 19.565], [8.135, 2.623, 22.751], [2.887, 3.917, 23.125], [2.87, 7.706, 19.404], [1.138, 7.87, 22.755], [1.136, 1.149, 21.365], [-0.614, 1.477, 23.178], [2.888, 6.724, 23.176], [1.078, 1.956, 17.702], [9.688, 5.964, 15.727], [4.738, 10.235, 17.535], [-0.614, 10.536, 21.654], [2.886, 5.285, 21.65], [8.152, 8.769, 19.032], [8.022, 10.141, 17.542], [4.672, 3.638, 19.045], [2.866, 6.222, 17.997], [6.365, 5.034, 19.457], [2.89, 10.289, 19.477], [1.223, 4.832, 17.55], [4.637, 7.871, 22.751], [1.136, 2.622, 22.753], [-0.615, 9.167, 23.129], [4.599, 8.873, 19.037], [2.66, 1.297, 15.692], [6.393, 2.462, 19.412], [8.136, 1.146, 21.363], [1.197, 8.841, 19.028], [4.634, 9.12, 21.167], [6.388, 0.994, 18.006], [6.376, 10.251, 19.565], [4.637, 6.397, 21.361], [-0.5, 10.257, 19.338], [6.384, 9.168, 23.126], [-0.726, 2.486, 19.272], [6.386, 3.919, 23.128], [1.703, 9.889, 17.271], [-0.617, 3.918, 23.125], [-0.614, 5.286, 21.651], [8.137, 7.871, 22.754], [8.137, 6.398, 21.364], [7.922, 4.787, 17.407], [8.087, 3.607, 19.054], [8.782, 9.046, 10.162], [8.176, 9.194, 14.666], [0.39, 9.262, 12.119], [6.259, 5.75, 11.645], [4.525, 8.047, 14.675], [1.201, 7.366, 17.481], [1.45, 10.514, 15.572], [7.982, 5.232, 15.565], [8.039, 2.16, 17.461], [0.317, 3.326, 14.988], [5.156, 3.162, 14.754], [4.484, 7.466, 17.478], [10.413, 6.85, 13.346], [-0.261, 0.591, 15.745], [6.454, 6.25, 15.684]]}, "run_times": ["melt and quench of 2 cells with the learned potential PET-MAD, 64 runs (159 atoms): 2,963 to 5,869 s each on 4 vCPUs (AMD EPYC, Intel Xeon).", "r²SCAN relaxation, 126 runs (159 atoms): 98 to 1,283 s each on 16 vCPUs (AMD EPYC, Intel Xeon).", "HSE06 single point, 4 runs (159 atoms): 597 to 708 s each on 16 vCPUs (AMD EPYC)."]}